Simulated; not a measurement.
{"formula": "CuH", "space_group": "P6_3mc", "property": "the elastic constants, and the bulk, shear and Young's moduli, in a hybrid", "method": {"name": "small strains in a hybrid, starting from the crystal as relaxed in B3LYP", "program": "dft", "run_in": "B3LYP", "as_run": ["The DFT code strained the relaxed crystal in B3LYP. Its stresses are corrected for a coarse k-mesh by runs of r²SCAN."], "in_general": "The crystal is strained slightly along each independent direction, in the hybrid that relaxed it and its own magnetic order. Each cell's atoms are relaxed on a coarse k-mesh, and r²SCAN's change of stress on a fine one corrects for that, except in a magnetic or correlated insulator, or where a strain nearly closes r²SCAN's gap. The moduli are Hill's means at 0 K. The DFT code relaxes the crystal and each strained cell's atoms, and gives the stresses. Our own scripts combine them and fit the constants."}, "notes": ["The DFT code strained the relaxed crystal in B3LYP. Its stresses are corrected for a coarse k-mesh by runs of r²SCAN."], "values": {"bulk_modulus_in_GPa": 89, "shear_modulus_in_GPa": 35, "Young's_modulus_in_GPa": 92}, "structure": {"cell": {"a": 2.907, "c": 4.677}, "sites": [["Cu", "2b", "1/3", "2/3", 0], ["H", "2b", "1/3", "2/3", 0.3796]], "relaxed_in": "B3LYP", "starting_structure": "a measured one from the Crystallography Open Database"}, "notes_on_the_results": {"notes": ["Elastic constants in GPa (atoms relaxed under strains of about 1%, x along a and y in the plane of a and b): C₁₁ = 135, C₁₂ = 67.2, C₁₃ = 65.3, C₃₃ = 135, C₄₄ = 34.9.", "A polycrystal, by Hill's mean: bulk modulus 89.0 GPa, shear modulus 34.6 GPa, Young's modulus 91.9 GPa, Poisson's ratio 0.33.", "Held at the hybrid's lattice and not its own, and with its atoms relaxed, r²SCAN gives a bulk modulus of 79.9 GPa and a shear modulus of 30.9 GPa."]}, "run_times": {"this_calculation": ["r²SCAN relaxation in a fixed cell for the elastic constants, 3 runs (4 atoms, 1,764 k-points): from 6 s (1 step) to 8 s (3 steps) on 4 vCPUs (AMD EPYC), summing to 21 s.", "r²SCAN relaxation in a fixed cell for the elastic constants, 2 runs (4 atoms, 1,764 k-points, 3 steps): 6 s each on 16 vCPUs (AMD EPYC).", "B3LYP relaxation in a fixed cell for the elastic constants, 4 runs (4 atoms, 320 k-points): from 5 s (1 step) to 11 s (3 steps) on 16 vCPUs (AMD EPYC), summing to 35 s.", "r²SCAN single point for the elastic constants, 8 runs (4 atoms): from 3 s (320 k-points) to 7 s (1,764 k-points) on 4 vCPUs (AMD EPYC), summing to 34 s.", "Together these used 16 vCPU-minutes."]}}